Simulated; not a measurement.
{"formula": "KLiSnBr6", "space_group": "P-31c", "property": "Mössbauer parameters", "of": {"nucleus": "119Sn"}, "method": {"name": "r²SCAN+rVV10", "program": "dft", "known_error": "In our tests its isomer shifts missed 27 measured ones by 0.12 mm/s on average, and its splittings were typically a quarter off, and too large for tin(II)."}, "notes": ["The parameters are for atoms at rest. Velocities are for the γ ray of 23.87 keV. The splitting has the sign of eQVzz, for the excited level's tabulated quadrupole moment Q of −132 mb (Stone, IAEA, INDC(NDS)-0833, 2021).", "The isomer shift is against CaSnO₃ or SnO₂, from the density at the nucleus by a straight line that is fitted to the measured shifts of 27 sites. How well it ranks similar crystals hasn't been tested.", "Spin–orbit coupling is left out, which can move the gradients at and beside Sn. In our tests it moved some heavy elements' by next to nothing, and Bi's in Bi₂Se₃ by over half.", "The remaining notes are on the crystal's structure and ground state.", "The gap of a halide in r²SCAN+rVV10 is typically 25 to 35% too narrow, by our tests."], "structure": {"cell": {"a": 6.904, "c": 13.929}, "sites": [["K", "2b", 0, 0, 0], ["Li", "2c", "1/3", "2/3", 0.25], ["Sn", "2d", "2/3", "1/3", 0.25], ["Br", "12i", 0.0093, 0.3732, 0.6408]], "relaxed_in": "r²SCAN+rVV10", "starting_structure": "a calculated one from the Alexandria database"}, "values": {"sites": {"Sn": {"isomer_shift_mm_per_s": 1.04, "quadrupole_splitting_mm_per_s": 0.04, "Vzz_1e21_V_per_m2": -0.46, "asymmetry": 0, "Vzz_axis": "along c"}}}, "ground_state": {"method": "r²SCAN+rVV10", "program": "dft", "energy_above_hull_meV_per_atom": 43, "magnetic_order": "none"}, "notes_on_the_results": {"notes": ["By Löwdin's projections, Sn's valence shell holds 1.17 s and 1.87 p electrons, of which the p orbital along the axis of Vzz holds 0.62 electrons, and the two across it 0.62 each on average. These counts move charge from anions to cations, so they compare only between sites with like neighbours, and to about 0.03 electron. In our tests an imbalance of under 0.2 electron followed the gradient poorly. In a few test crystals an s electron was worth about +3.6 mm/s of shift, and a p electron −0.4."]}, "run_times": {"this_property": ["r²SCAN+rVV10 single point with electric field gradients (18 atoms, 75 k-points): 12 s on 16 vCPUs (Intel Xeon).", "r²SCAN+rVV10 single point (18 atoms, 75 k-points): 10 s on 16 vCPUs (Intel Xeon).", "Together these used 5.9 vCPU-minutes."]}}